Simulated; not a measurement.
{"formula": "LaCdAsO", "space_group": "P4/nmm", "property": "relaxed structure and formation energy", "method": {"name": "r²SCAN", "program": "dft", "known_error": "On compounds other than oxides and halides in our tests, it missed measured formation enthalpies by 0.06 eV per atom and volumes by 1.6% on average. Its competing phases and elements may have used any of our builds. Put on one zero, their energies agreed within 0.13 meV per atom in nine of ten, but about one magnetic run in fifty ended in another state."}, "notes": ["A learned potential took the relaxation's first steps, and DFT finished it. No distortion of lower symmetry was looked for, except any that an order of spins or orbitals brings, so the crystal may be unstable against one.", "The hull is built from a list of measured and predicted phases of these elements, in the same method. Most of those were relaxed by a learned potential and then loosely by DFT, which in a few left the potential's cell as it was.", "Our list of phases has no other structure of this formula, so none was compared.", "The gap in r²SCAN is typically 20 to 30% too narrow, by our tests."], "structure": {"origin_choice": 2, "cell": {"a": 4.229, "c": 9.303}, "sites": [["La", "2c", 0.25, 0.25, 0.3758], ["Cd", "2a", 0.75, 0.25, 0], ["As", "2c", 0.25, 0.25, 0.8095], ["O", "2b", 0.75, 0.25, 0.5]], "relaxed_in": "r²SCAN", "before_relaxation": {"source": "a calculated one, made by putting other elements into a structure from the Materials Project or the Crystallography Open Database and relaxing it with the learned potential PET-OMat", "space_group": "P4/nmm", "origin_choice": 2, "cell": {"a": 4.255, "c": 9.305}, "sites": [["La", "2c", 0.25, 0.25, 0.3764], ["Cd", "2a", 0.75, 0.25, 0], ["As", "2c", 0.25, 0.25, 0.8058], ["O", "2b", 0.75, 0.25, 0.5]]}}, "values": {"formation_energy_eV_per_atom": -2.017, "energy_above_hull_meV_per_atom": 0, "cohesive_energy_eV_per_atom": 4.7, "band_gap_eV": 1.59, "gap_is_direct": true, "least_direct_gap_eV": 1.59, "density_g_per_cm3": 6.83, "volume_Å3_per_atom": 20.8, "magnetic_order": "none", "dimensions_of_bonding": 3, "is_polar": false, "nearest_neighbours_Å": {"La–O": 2.41, "Cd–As": 2.76}, "neighbours": {"La": "4 O at 2.41 Å and 4 As at 3.45 Å [1 more As at 4.04 Å]", "Cd": "4 As at 2.76 Å and 4 Cd at 2.99 Å [CdAs₄ tetrahedron, angles 100 to 114°]", "As": "4 Cd at 2.76 Å and 4 La at 3.45 Å", "O": "4 La at 2.41 Å"}, "shortest_distances_of_other_pairs_Å": {"La–La": 3.78}, "lowest_mixture_of_other_formulas": [{"formula": "LaCd3As3", "space_group": "Ama2", "share_of_atoms": 0.583, "formation_energy_eV_per_atom": -0.686, "structure_is_from": "the Materials Project"}, {"formula": "La2O3", "space_group": "P-3m1", "share_of_atoms": 0.417, "formation_energy_eV_per_atom": -3.683, "structure_is_from": "the Materials Project"}], "energy_above_that_mixture_meV_per_atom": -83}, "notes_on_the_results": {"notes": ["Through its 4 As and 4 O, La shares faces with 4 La, edges with 4 La and 4 Cd, and corners with 4 La and 8 Cd. Through its 4 As, Cd shares edges with 4 La and 4 Cd, and corners with 8 La and 4 Cd (Cd–As–Cd 100°).", "The formation energy is relative to double hcp La, hcp Cd, black As (not its usual form) and O₂ molecules.", "The relaxed crystal is itself among the listed phases, one from Alexandria.", "No moments survive from a start with parallel spins.", "The band gap is direct, at Γ."]}, "run_times": {"relaxation_and_ground_state": ["The learned potential PET-MAD, first guess at the structure, which DFT may not use (8 atoms): 11 s on 4 vCPUs (AMD EPYC).", "r²SCAN single point, 2 runs (8 atoms): 12 s (64 k-points, spin-polarised) and 15 s (256 k-points) on 4 vCPUs (Intel Xeon).", "r²SCAN relaxation (8 atoms, 64 k-points, 6 steps): 14 s on 4 vCPUs (Intel Xeon).", "r²SCAN single point with band energies, 2 runs (8 atoms, 64 k-points): 8 s (bands at 3 k-points) and 13 s (bands at 58 k-points) on 4 vCPUs (Intel Xeon).", "Together these used 4.9 vCPU-minutes."]}}